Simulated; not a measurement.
{"material": "amorphous SiO₂/largely crystalline HfO₂ with an oxide layer of 75% La and 25% Ba", "family": "dipole layers between amorphous silica and largely crystalline hafnia", "design": {"dopant": "La", "codopant": "Ba", "share": 25}, "added_cations_1e14_per_cm2": {"Ba": 1.81, "La": 5.44}, "method": "Learned potentials made this structure. NEP89 quenched the two films, and PET-MAD relaxed them, and then, with every mass set to 25 u, melted the middle of the stack at 5000 K, held it at 3200 K for 4.5 ps, cooled it to 1400 K in 9 ps and then to 100 K, and relaxed it. r²SCAN at 500 eV (PAW, Γ point, dipole correction) then relaxed it for up to 12 steps, towards 0.12 eV/Å. Atoms tagged 0 stayed where the potentials put them, and those tagged 2 moved as one body. The undoped stacks' and crystalline oxides' values were calculated beforehand in the DFT code, with the same PAW files. A threshold shift is the vacuum step of a blank, which is the same stack with a layer of HfO₂, less this stack's.", "check_against_measurements": "This method missed its check: for six elements, differences between mean shifts were 0.32 V off, where 0.25 was allowed and predicting no change gives 0.44. That supports a large change's direction, and not its size. The other quantities are unchecked. No measured shift was compared for Ba.", "limits": "There is no silicon channel, gate metal or fixed charge, and the layer was put at the interface by hand. The potentials have no explicit long-range electrostatics. PET-MAD's energies favour large dipoles more than r²SCAN's do, so it probably exaggerates differences between layers. The slab's free faces can set its gap. The melt's height is fixed by an assumed volume for each oxide, which the added thickness mostly repeats.", "note": "This is one small glass. Its step scatters from glass to glass by 0.6 to 1.2 V, depending on the layer, so only the mean of many is a prediction. A state's shares are as the DFT code divides it among the atoms, and another division would give other shares.", "zero_of_the_shifts": "The blank only adds HfO₂ to HfO₂, which should shift nothing, yet its vacuum step lies 0.26 ± 0.05 V from that of the stack with no layer, for an unknown cause. So the zero of these shifts is unsure by about that much, and those from the blank were mostly more negative than the measured ones.", "threshold_shift_of_all_cells_V": {"mean": -0.888, "standard_error": 0.074, "cells": 128, "mean_from_the_stack_with_no_layer": -0.624}, "r2SCAN": {"vacuum_step_hafnia_less_silica_eV": 0.167, "slab_gap_eV": 3.603, "highest_filled_state_shares": {"O": 0.95, "Si": 0.0, "Hf": 0.05, "La": 0.0, "Ba": 0.0}, "lowest_empty_state_shares": {"O": 0.5, "Si": 0.08, "Hf": 0.0, "La": 0.4, "Ba": 0.03}, "threshold_shift_V": -1.812, "largest_force_left_eV_per_angstrom": 0.312, "dopants": {"Ba": {"effective_coordination_number": 4.75, "oxygen_bond_angstrom": 2.712, "share_of_its_oxygens_on_Si": 0.91, "share_of_its_oxygens_on_Hf": 0.27}, "La": {"effective_coordination_number": 5.47, "oxygen_bond_angstrom": 2.443, "share_of_its_oxygens_on_Si": 0.55, "share_of_its_oxygens_on_Hf": 0.55}}, "Si_O_Si_bridges": 39, "oxygens_on_one_Si": 18, "O_O_bonds": 0}, "structure_from_the_learned_potentials": {"cell_angstrom": [10.5, 10.5, 29.0], "elements": "O Si Si O O Si Si O O Si O O Si O O O O O Si O O O O O O O O O Si O O Si O O O Si Si O O O Si O O O Si O O Si O O Si Si Si O Si O O O O Si O O Si Si Si O Si Si O O O O O O Hf O Hf Hf O O O O Hf Hf O Hf O O O O O O Hf Hf O O Hf Hf O O Hf O O Hf Hf O O O O Hf Hf O O Hf O O Hf O O O O O Hf O O Hf O Hf O Hf O O O O Hf O O O Hf O O O O Hf O O O La La O La O La Ba O La O O La O O Ba O", "tags": "0111010000010110100011110101010100000000111101111010001110010101110110011122112221212211122212112211221222211112112111221212121112222212112211211111111111111111111", "positions_angstrom": [[0.079, 10.281, 7.451], [7.756, 6.846, 12.771], [9.977, 7.689, 9.038], [1.294, 3.81, 9.662], [1.404, 2.57, 7.247], [6.524, 3.406, 8.856], [5.028, 10.358, 6.815], [2.867, 2.865, 5.137], [10.083, 4.404, 7.471], [9.795, 4.608, 5.859], [2.537, 8.238, 8.219], [9.298, 7.297, 12.625], [1.362, 2.436, 5.626], [3.266, 9.404, 13.016], [4.684, 0.144, 10.931], [9.0, 10.304, 5.292], [8.472, 1.871, 12.073], [5.268, 10.115, 8.394], [1.043, 3.939, 8.047], [8.203, 4.44, 5.508], [9.018, 9.045, 9.014], [6.173, 4.932, 9.118], [2.418, 3.396, 13.934], [0.753, 7.94, 10.062], [4.459, 1.349, 6.512], [2.756, 1.329, 12.286], [0.972, 0.906, 5.235], [6.734, 7.566, 11.738], [0.024, 10.211, 5.814], [7.178, 7.169, 14.29], [4.045, 9.175, 6.282], [5.574, 0.65, 9.692], [6.815, 3.069, 7.291], [0.403, 8.743, 5.292], [2.076, 5.134, 7.652], [9.358, 0.05, 8.503], [3.682, 5.298, 7.874], [0.218, 3.483, 5.099], [10.279, 6.094, 5.409], [7.656, 1.917, 5.172], [2.516, 4.624, 10.542], [2.215, 9.916, 10.552], [7.692, 5.22, 12.506], [4.856, 2.568, 13.552], [0.621, 7.326, 6.032], [3.645, 5.286, 9.513], [7.116, 0.49, 10.18], [10.156, 5.112, 16.214], [0.597, 3.833, 15.755], [2.228, 7.192, 5.822], [3.275, 10.373, 11.734], [4.264, 2.882, 5.983], [7.805, 0.562, 6.037], [8.265, 0.832, 7.582], [0.766, 3.258, 14.207], [5.427, 2.225, 9.308], [9.049, 6.51, 9.554], [6.435, 10.212, 6.033], [4.238, 3.925, 7.24], [5.914, 6.54, 15.184], [4.31, 6.599, 7.12], [3.585, 7.731, 10.555], [3.308, 7.849, 6.831], [3.46, 2.709, 12.802], [2.321, 8.411, 9.843], [9.596, 0.991, 9.816], [7.058, 3.302, 5.72], [8.233, 1.647, 10.526], [4.541, 7.265, 14.81], [5.545, 3.432, 5.104], [0.199, 7.421, 7.617], [10.17, 8.38, 17.911], [9.559, 7.082, 20.274], [2.828, 5.72, 17.276], [4.255, 3.69, 22.375], [0.373, 3.692, 23.85], [5.427, 8.814, 19.645], [1.429, 7.196, 17.389], [5.67, 5.444, 21.893], [3.141, 5.439, 22.087], [2.815, 0.188, 23.898], [1.652, 0.231, 19.434], [6.919, 1.938, 23.476], [0.213, 5.398, 19.791], [8.392, 5.44, 22.088], [6.92, 8.938, 23.476], [2.383, 8.782, 16.748], [1.794, 0.959, 16.473], [10.483, 2.103, 18.186], [8.064, 7.188, 23.9], [5.624, 3.692, 23.848], [5.668, 1.942, 21.89], [6.876, 0.994, 16.646], [1.67, 8.937, 23.477], [7.354, 8.692, 19.082], [8.672, 0.429, 17.58], [1.67, 5.438, 23.478], [4.256, 7.19, 22.377], [4.564, 9.322, 17.997], [10.42, 4.174, 13.233], [1.669, 1.939, 23.476], [0.374, 0.192, 23.849], [4.634, 0.981, 16.493], [9.507, 3.689, 22.376], [9.506, 7.191, 22.376], [0.373, 7.194, 23.852], [0.419, 1.943, 21.892], [9.853, 3.478, 20.256], [9.339, 0.355, 20.252], [10.251, 1.006, 16.151], [3.515, 5.396, 19.191], [3.142, 8.938, 22.088], [8.602, 4.883, 15.843], [6.82, 4.647, 17.129], [8.065, 0.188, 23.898], [6.537, 6.72, 16.702], [8.68, 2.038, 19.109], [4.391, 3.804, 20.332], [2.814, 7.186, 23.9], [3.141, 1.941, 22.087], [4.996, 4.474, 17.97], [8.391, 8.94, 22.088], [2.862, 0.062, 17.9], [2.816, 3.688, 23.901], [1.73, 6.699, 19.363], [9.505, 0.19, 22.375], [4.539, 0.137, 20.269], [5.002, 2.023, 19.726], [4.455, 7.093, 20.043], [4.255, 0.19, 22.375], [5.623, 0.194, 23.848], [0.421, 5.444, 21.893], [8.392, 1.94, 22.086], [5.623, 7.193, 23.851], [9.24, 8.934, 19.55], [0.42, 8.943, 21.892], [3.301, 2.042, 18.622], [1.863, 4.115, 19.654], [6.92, 5.438, 23.477], [5.67, 8.942, 21.893], [5.797, 4.948, 15.025], [6.643, 1.484, 18.744], [8.066, 3.688, 23.9], [1.22, 2.153, 19.778], [7.872, 3.049, 9.765], [1.652, 5.621, 11.417], [6.671, 9.765, 15.676], [5.752, 7.049, 9.914], [9.726, 5.103, 11.244], [9.981, 9.783, 15.233], [7.332, 3.298, 13.949], [6.3, 2.911, 16.209], [4.349, 9.529, 15.253], [2.227, 6.824, 13.558], [7.914, 3.777, 18.479], [3.876, 3.151, 16.243], [0.336, 1.719, 14.247], [8.365, 1.706, 15.376], [8.497, 8.336, 16.164], [10.344, 5.414, 17.808], [0.349, 6.52, 15.658], [10.122, 10.277, 12.678], [3.423, 3.677, 11.484]]}, "structure_after_r2SCAN": {"cell_angstrom": [10.5, 10.5, 29.0], "elements": "O Si Si O O Si Si O O Si O O Si O O O O O Si O O O O O O O O O Si O O Si O O O Si Si O O O Si O O O Si O O Si O O Si Si Si O Si O O O O Si O O Si Si Si O Si Si O O O O O O Hf O Hf Hf O O O O Hf Hf O Hf O O O O O O Hf Hf O O Hf Hf O O Hf O O Hf Hf O O O O Hf Hf O O Hf O O Hf O O O O O Hf O O Hf O Hf O Hf O O O O Hf O O O Hf O O O O Hf O O O La La O La O La Ba O La O O La O O Ba O", "tags": "0111010000010110100011110101010100000000111101111010001110010101110110011122112221212211122212112211221222211112112111221212121112222212112211211111111111111111111", "positions_angstrom": [[0.079, 10.281, 7.451], [7.829, 7.028, 12.648], [9.93, 7.654, 9.008], [1.307, 3.82, 9.661], [1.404, 2.57, 7.247], [6.518, 3.367, 8.86], [5.028, 10.358, 6.815], [2.867, 2.865, 5.137], [10.083, 4.404, 7.471], [9.795, 4.608, 5.859], [2.537, 8.238, 8.219], [9.401, 7.392, 12.489], [1.362, 2.436, 5.626], [3.153, 9.471, 12.902], [4.533, 0.203, 10.861], [9.0, 10.304, 5.292], [8.392, 1.725, 12.091], [5.268, 10.115, 8.394], [1.043, 3.939, 8.047], [8.203, 4.44, 5.508], [9.067, 9.052, 9.042], [6.164, 4.891, 9.1], [2.214, 3.483, 13.625], [0.74, 7.678, 10.045], [4.459, 1.349, 6.512], [2.422, 1.317, 11.997], [0.972, 0.906, 5.235], [6.834, 7.907, 11.725], [0.024, 10.211, 5.814], [7.349, 7.215, 14.208], [4.045, 9.175, 6.282], [5.521, 0.649, 9.677], [6.815, 3.069, 7.291], [0.403, 8.743, 5.292], [2.076, 5.134, 7.652], [9.358, 0.05, 8.503], [3.682, 5.298, 7.874], [0.218, 3.483, 5.099], [10.279, 6.094, 5.409], [7.656, 1.917, 5.172], [2.584, 4.541, 10.552], [2.075, 9.788, 10.452], [7.661, 5.456, 12.186], [4.427, 2.128, 13.652], [0.621, 7.326, 6.032], [3.649, 5.256, 9.508], [7.05, 0.452, 10.171], [10.188, 5.065, 16.013], [0.551, 3.732, 15.559], [2.228, 7.192, 5.822], [3.105, 10.384, 11.59], [4.264, 2.882, 5.983], [7.805, 0.562, 6.037], [8.265, 0.832, 7.582], [0.638, 3.175, 14.011], [5.392, 2.215, 9.268], [8.916, 6.519, 9.448], [6.435, 10.212, 6.033], [4.238, 3.925, 7.24], [6.026, 6.575, 15.022], [4.31, 6.599, 7.12], [3.568, 7.658, 10.572], [3.308, 7.849, 6.831], [3.235, 2.567, 12.683], [2.291, 8.271, 9.835], [9.567, 0.979, 9.818], [7.058, 3.302, 5.72], [8.185, 1.582, 10.536], [4.734, 7.432, 14.618], [5.545, 3.432, 5.104], [0.199, 7.421, 7.617], [10.322, 8.264, 17.727], [9.698, 6.892, 20.034], [2.914, 5.555, 17.011], [4.411, 3.512, 22.113], [0.53, 3.515, 23.587], [5.589, 8.63, 19.37], [1.542, 7.072, 17.168], [5.827, 5.267, 21.63], [3.297, 5.262, 21.825], [2.971, 0.011, 23.635], [1.738, -0.016, 19.169], [7.075, 1.761, 23.213], [0.359, 5.227, 19.552], [8.548, 5.263, 21.825], [7.076, 8.761, 23.213], [2.473, 8.656, 16.483], [2.057, 0.876, 16.21], [10.666, 1.934, 17.956], [8.22, 7.011, 23.637], [5.78, 3.515, 23.585], [5.824, 1.765, 21.628], [7.032, 1.065, 16.457], [1.826, 8.76, 23.215], [7.547, 8.573, 18.813], [8.798, 0.33, 17.334], [1.826, 5.261, 23.216], [4.413, 7.013, 22.114], [4.685, 9.091, 17.747], [10.071, 3.95, 13.109], [1.826, 1.762, 23.213], [0.53, 0.015, 23.586], [4.802, 0.936, 16.582], [9.663, 3.512, 22.113], [9.662, 7.014, 22.113], [0.529, 7.017, 23.589], [0.575, 1.766, 21.63], [9.952, 3.331, 19.989], [9.5, 0.206, 20.005], [10.416, 0.93, 15.979], [3.62, 5.23, 18.954], [3.298, 8.761, 21.825], [8.638, 4.894, 15.596], [6.836, 4.538, 16.855], [8.221, 0.011, 23.636], [6.587, 6.641, 16.567], [8.84, 1.896, 18.886], [4.535, 3.636, 20.076], [2.971, 7.009, 23.638], [3.297, 1.764, 21.824], [5.045, 4.251, 17.708], [8.548, 8.763, 21.825], [3.014, -0.132, 17.692], [2.972, 3.511, 23.639], [1.873, 6.542, 19.126], [9.662, 0.013, 22.112], [4.68, -0.054, 19.992], [5.107, 1.85, 19.462], [4.612, 6.912, 19.784], [4.411, 0.013, 22.112], [5.779, 0.016, 23.586], [0.577, 5.267, 21.631], [8.548, 1.763, 21.823], [5.779, 7.016, 23.588], [9.43, 8.767, 19.386], [0.576, 8.766, 21.629], [3.3, 1.863, 18.517], [1.988, 3.957, 19.412], [7.076, 5.261, 23.215], [5.826, 8.765, 21.63], [5.878, 5.001, 14.733], [6.806, 1.349, 18.581], [8.222, 3.511, 23.638], [1.403, 1.939, 19.541], [7.836, 2.989, 9.786], [1.79, 5.506, 11.527], [6.78, 9.9, 15.418], [5.816, 6.9, 10.097], [9.892, 5.364, 11.212], [10.074, 9.71, 15.087], [7.648, 3.388, 13.778], [6.336, 2.875, 15.814], [4.486, 9.72, 14.963], [2.42, 6.914, 13.584], [8.028, 3.544, 18.037], [3.81, 2.976, 16.028], [0.455, 1.597, 14.063], [8.6, 1.81, 15.283], [8.517, 8.402, 16.138], [10.4, 5.34, 17.594], [0.452, 6.413, 15.437], [10.177, 10.151, 12.545], [3.543, 3.534, 11.383]]}, "run_times": ["melt and quench of 2 cells with the learned potential PET-MAD, 64 runs (163 atoms): 2,052 to 6,384 s each on 4 vCPUs (AMD EPYC, Intel Xeon).", "r²SCAN relaxation, 128 runs (163 atoms): 150 to 1,364 s each on 16 vCPUs (AMD EPYC, Intel Xeon).", "HSE06 single point, 4 runs (163 atoms): 572 to 714 s each on 16 vCPUs (AMD EPYC)."]}